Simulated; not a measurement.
{"title": "SiHCl* → Si* + HCl(g), bridging neighbouring atoms of two dimers in one row (Ge and Ge) on Si(001)-2×1, with its top layer of Ge", "sort": "elimination from an adsorbed fragment", "process": "epitaxy on Si from the vapour, or its doping, pretreatment or contamination", "equation": "SiHCl* → Si* + HCl(g)", "surface": "Si(001)-2×1, with its top layer of Ge: rows of dimers, eight to a cell. It is clean but for the reacting site. The site is neighbouring atoms of two dimers in one row (Ge and Ge), which the group bridges. In the equation, * marks a group on the surface.", "series": [{"series": "elimination from an adsorbed fragment, as the reaction changes (crystal: Si; face: (001)-2×1; cover of the other sites: none; top layers: with its top layer of Ge; bridging neighbouring atoms of two dimers in one row (Ge and Ge))", "what_changes": "the reaction", "here": "SiHCl* → Si* + HCl(g)"}, {"series": "elimination from an adsorbed fragment, as the top layers change (reaction: SiHCl* → Si* + HCl(g); crystal: Si; face: (001)-2×1; cover of the other sites: none; site: neighbouring atoms of two dimers in one row, bridged)", "what_changes": "the top layers", "here": "with its top layer of Ge, bridging neighbouring atoms of two dimers in one row (Ge and Ge)"}, {"series": "elimination from an adsorbed fragment, as the site changes (reaction: SiHCl* → Si* + HCl(g); crystal: Si; face: (001)-2×1; cover of the other sites: none; top layers: with its top layer of Ge)", "what_changes": "the site", "here": "bridging neighbouring atoms of two dimers in one row (Ge and Ge)"}, {"series": "elimination from an adsorbed fragment, as the cover of the other sites changes (reaction: SiHCl* → Si* + HCl(g); crystal: Si; face: (001)-2×1; top layers: with its top layer of Ge; bridging neighbouring atoms of two dimers in one row (Ge and Ge))", "what_changes": "the cover of the other sites", "here": "none"}], "method": {"slab": "The slab has 7 atomic layers, and was built at the bulk's r²SCAN+rVV10 lattice constants. Its lowest two layers are held, as is the underside's ending of H. The top's reconstruction and cover were chosen, and weren't tested against others. For this record DFT relaxed all but the 64 held atoms of the slab's 147 (Ge₁₆Si₉₇H₃₃Cl), in a periodic cell of 15.37 by 15.37 Å at 90° (2.36 nm²) that is 25 Å high.", "dft": "Plane-wave PAW DFT in our DFT code, with a cutoff of 510 eV (around which the plane waves fade out), the single k-point (0.25, 0.25), Gaussian smearing of 0.02 eV and a dipole correction. Each gas is one molecule in a box, at the same cutoff. Structures were converged on r²SCAN+rVV10's own forces, to 0.03 eV/Å unless a doubt says otherwise, by our optimiser, in which a learned potential only chooses the next point. Each energy is then a single point with a search for lower electronic states, magnetic ones included. The values in HSE06-D3(BJ), rev-vdW-DF2 and RPBE are such single points on r²SCAN+rVV10's structures, and not those methods' own minima or saddles. RPBE has no dispersion term, so can put a state that dispersion binds, as it does a large adsorbed molecule, far too high.", "search": "Paths were searched with the potential PET-MAD (PET-MAD-S 1.6, learned from r²SCAN without spin), with D3(BJ) added. From 1 choice of reacting atoms it relaxed 112 poses with the bonds half made, tried to climb from 16 of them to saddles, and drove the bonds from 10 other starts, and found 15 paths, repeats included. 2 of the lowest paths were then tried in DFT. The record gives one that runs downhill from the gas if there is one, and otherwise the lowest, preferring those without side reactions. Each saddle has a negative curvature in DFT, and was followed down on both sides. A lower path, or another reaction altogether, may exist.", "zero_point_terms": "They are harmonic, from the vibrations of 5 atoms at and around the reacting bonds, with all the others held. Each is for r²SCAN+rVV10's own states, and needn't suit a method whose value is between others. "}, "known_errors": ["This sort of step hasn't been checked against measurements. Where 17 of our saddles' energies from the gas were set against experiments, mostly for small molecules on silicon and metals, r²SCAN+rVV10 was off by 0.38 eV on average (70% of their mean size), and too low in 16. On the same structures the error was 0.30 eV (55%) in rev-vdW-DF2, 0.28 eV (51%) in RPBE.", "In 94 random steps of this kind, a second search with two to four times the tries found a path more than 0.1 eV lower, or one with no barrier, in 6, where barriers averaged 1.0 eV. Six slower ones hadn't ended, and neither search can find a mechanism that wasn't among its routes.", "On our structures, mostly of non-metals, VASP's single points repeated 133 of r²SCAN+rVV10's barriers to 0.008 eV on average (1% of their mean size), and 159 reaction energies to 0.012 eV (1%). A finer k-mesh moved such values by under 0.01 eV on average (under 1%), and by 0.17 eV at most.", "Energies are electronic ones, extrapolated to no smearing, with no zero-point, thermal or entropy terms and no spin–orbit coupling. They hold for this slab and coverage, and the slab's size wasn't varied for this case."], "doubts": ["Some of these results are doubtful; see the notes after them."], "reacting_bonds": {"site_and_mechanism": "the group's Cl leaves with one of its own H atoms", "bonds_to_form": ["Cl146–H147"], "bonds_to_break": ["Si145–Cl146", "Si145–H147"]}, "outcome": "One saddle was found on the path. After that the atoms had to be dragged into the product's bonding, and fell out of it when they were let go, so the path's end is no minimum. The path's end lies 0.78 eV above the saddle, so the whole step needs more than its barrier. The path's largest rise is from the surface before the step to the products apart.", "values": [{"quantity": "barrier, for a part of the step", "definition": "The energy of the saddle less that of the surface before the step. The path itself starts 0.10 eV above the latter, and no barrier between those two was calculated.", "eV": {"r²SCAN+rVV10": 1.15, "HSE06-D3(BJ)": 1.22, "rev-vdW-DF2": 1.08, "RPBE": 1.38}, "agreement": "The slab's 3 methods with dispersion span 0.14 eV, or 12% of r²SCAN+rVV10's value.", "zero_point_term_to_add_eV": {"r²SCAN+rVV10": -0.03}}, {"quantity": "largest rise", "definition": "Each method's own largest rise from one state to a later one, between the reactants and the products, among the states that it calculated. In r²SCAN+rVV10 it's from the surface before the step to the products apart.", "eV": {"r²SCAN+rVV10": 2.04, "HSE06-D3(BJ)": 2.0, "rev-vdW-DF2": 1.79, "RPBE": 1.59}, "agreement": "The slab's 3 methods with dispersion span 0.25 eV, or 12% of r²SCAN+rVV10's value.", "zero_point_term_to_add_eV": {"r²SCAN+rVV10": -0.07}}, {"quantity": "reaction energy", "definition": "The energy of the products apart less that of the surface before the step. It's negative where the step releases energy. The surface after was relaxed from this path's end, and may not be in its lowest form.", "eV": {"r²SCAN+rVV10": 2.04, "HSE06-D3(BJ)": 2.0, "rev-vdW-DF2": 1.79, "RPBE": 1.59}, "agreement": "The slab's 3 methods with dispersion agree on the sign, and span 0.25 eV, or 12% of r²SCAN+rVV10's value. RPBE, without dispersion, has the same sign as r²SCAN+rVV10.", "zero_point_term_to_add_eV": {"r²SCAN+rVV10": -0.07}}], "notes": ["Where two minima follow each other on the path, the saddle between them wasn't located. They can differ in conformation or in bonding.", "A separate search over sites and conformers found no product of this equation alone that lies more than 0.05 eV below this path's.", "No rate is given, since the barrier or the vibrations that were calculated don't support one.", "HSE06-D3(BJ)'s values are less sure, since the program warned of the saddle (dispersion reference change)."], "states": {"about": "All of these are r²SCAN+rVV10's, unless a key names another method. An atom's number is its place in the cell, and a bonded neighbour is any atom within about 1.3 times the sum of the covalent radii, which at a saddle can be a mere contact. Energies count from the surface before the step, with any arriving gas far away. An imaginary wavenumber is from DFT's curvature along a direction that the optimiser's model gave, so its size is a lower limit. Stiff vibrations are the harmonic ones above 1300 cm⁻¹, of the atoms around the reacting bonds alone. Bader's charges are left out where their basins were doubtful, and on a slab with covalent bonds between like atoms, where their signs can mislead. Löwdin's are on another scale, and are too positive by the electrons that their orbitals miss, as their mean shows. Atoms' moments are Hirshfeld's. A slab's gap and edges are those of the whole thin slab at its k-points, surface states and underside included, so they aren't the material's own. Those points omit Γ, so they can overstate even the slab's gap, and serve only to compare states. Where a molecule has no bound empty level, its LUMO is a state of its box. The dipole is the whole cell's, and is positive where its positive end is on top.", "in_order": [{"state": "the surface before the step", "is": "a minimum", "energy_eV": 0.0, "lengths_Å": {"Cl146–H147": 2.88, "Si145–Cl146": 2.07, "Si145–H147": 1.49}, "stiff_vibrations_per_cm": [2133], "bonded_neighbours_Å": {"Si145": "H147 1.49, Cl146 2.07, Ge15 2.43, Ge11 2.45", "Cl146": "Si145 2.07", "H147": "Si145 1.49"}, "loewdin_charges_e": {"Si145": 0.57, "Cl146": -0.23, "H147": -0.08, "mean of all atoms": 0.04}, "gap_eV": {"r²SCAN+rVV10": 0.79, "HSE06-D3(BJ)": 1.16}, "band_edges_from_the_vacuum_eV": {"r²SCAN+rVV10": {"highest_filled": -5.37, "lowest_empty": -4.58}, "HSE06-D3(BJ)": {"highest_filled": -5.5, "lowest_empty": -4.35}}, "dipole_e_Å": -0.21}, {"state": "the path's start", "is": "a minimum", "energy_eV": 0.1, "lengths_Å": {"Cl146–H147": 2.88, "Si145–Cl146": 2.06, "Si145–H147": 1.49}}, {"state": "the saddle", "is": "a saddle", "energy_eV": 1.15, "lengths_Å": {"Cl146–H147": 2.64, "Si145–Cl146": 2.35, "Si145–H147": 1.49}, "angles_deg": {"Si145–Cl146–H147": 34, "Si145–H147–Cl146": 62}, "imaginary_wavenumber_per_cm": 107, "stiff_vibrations_per_cm": [2075], "bonded_neighbours_Å": {"Si145": "H147 1.49, Cl146 2.35, Ge11 2.42, Ge15 2.68, Si27 2.74", "Cl146": "Si145 2.35, Ge10 2.76", "H147": "Si145 1.49"}, "loewdin_charges_e": {"Si145": 0.39, "Cl146": -0.25, "H147": -0.09, "mean of all atoms": 0.04}, "moments_muB": {"cell": 0.0, "Ge12": -0.5, "Ge16": 0.49}, "gap_eV": {"r²SCAN+rVV10": 0.79, "HSE06-D3(BJ)": 1.12}, "dipole_e_Å": -0.15, "other_bonds_since_the_reactants": "Ge10–Cl146 formed"}, {"state": "intermediate 1", "is": "a minimum", "energy_eV": 0.46, "lengths_Å": {"Cl146–H147": 2.93, "Si145–Cl146": 4.01, "Si145–H147": 1.5}, "other_bonds_since_the_reactants": "Ge10–Cl146 formed"}, {"state": "the path's end", "is": "no minimum, but the point to which the atoms were dragged", "energy_eV": 1.93, "lengths_Å": {"Cl146–H147": 1.28, "Si145–Cl146": 4.39, "Si145–H147": 3.53}, "other_bonds_since_the_reactants": "Si27–Si145 formed"}, {"state": "the surface after the step", "is": "a minimum", "bonded_neighbours_Å": {"Si145": "Si27 2.39, Ge15 2.40, Ge11 2.47"}, "loewdin_charges_e": {"Si145": 0.08, "mean of all atoms": 0.04}, "gap_eV": {"r²SCAN+rVV10": 0.69, "HSE06-D3(BJ)": 1.05}, "band_edges_from_the_vacuum_eV": {"r²SCAN+rVV10": {"highest_filled": -5.17, "lowest_empty": -4.48}, "HSE06-D3(BJ)": {"highest_filled": -5.28, "lowest_empty": -4.23}}, "dipole_e_Å": -0.07, "other_bonds_since_the_reactants": "Si27–Si145 formed"}, {"state": "the leaving gas", "is": "a molecule of HCl", "lengths_Å": {"Cl146–H147": 1.28}, "stiff_vibrations_per_cm": [2970], "bonded_neighbours_Å": {"Cl146": "H147 1.28", "H147": "Cl146 1.28"}, "loewdin_charges_e": {"Cl146": -0.19, "H147": 0.28, "mean of all atoms": 0.05}, "homo_lumo_gap_eV": {"r²SCAN+rVV10": 7.77, "HSE06-D3(BJ)": 8.29}}]}, "structures": {"about": "Positions in Å of the reacting groups and the atoms that hold them, with the vacuum along +z. The slab is periodic in its plane, so two bonded atoms may be printed a cell apart. The minima and saddles are r²SCAN+rVV10's.", "the path's start": "Ge10 2.92 7.69 14.60; Ge11 8.39 7.88 15.04; Ge15 8.30 11.39 15.02; Si27 7.83 9.62 13.49; Si145 7.48 9.62 16.47; Cl146 7.78 9.62 18.51; H147 6.00 9.57 16.25", "the saddle": "Ge10 3.19 7.74 14.82; Ge11 8.32 7.75 14.91; Ge15 8.23 11.37 15.02; Si27 7.77 9.61 13.46; Si145 6.84 9.31 16.02; Cl146 5.05 8.03 16.83; H147 5.83 9.79 15.03", "the surface after the step": "Ge10 2.92 7.69 14.60; Ge11 8.34 7.78 15.22; Ge15 8.55 11.44 15.08; Si27 7.71 9.55 13.58; Si145 7.02 9.77 15.86"}, "notes_on_the_results": {"doubts": ["The search met a form of the surface 0.27 eV below the one that it began from, and energies count from the lower. A state that doesn't share that form may be too high by about as much.", "Another proposed path, which might be lower, came to nothing in DFT. It reacted in another way first."]}, "run_times": ["relaxations with the learned potential PET-MAD and D3(BJ) (147 atoms): 37 s on 8 vCPUs (AMD EPYC).", "r²SCAN+rVV10 relaxation in our DFT code, with the learned potential PET-MAD choosing the steps, 6 runs (145 to 147 atoms): 65 to 435 s each on 16 vCPUs (AMD EPYC, Intel Xeon).", "r²SCAN+rVV10 single point in our DFT code, with a search for lower electronic states, 11 runs (145 to 147 atoms): 176 to 908 s each on 16 vCPUs (AMD EPYC, Intel Xeon).", "search for the step's paths with the learned potential PET-MAD and D3(BJ) (147 atoms): 2,957 s on 16 vCPUs (AMD EPYC).", "r²SCAN+rVV10 search for saddles and their ends in our DFT code, with the learned potential PET-MAD choosing the steps (147 atoms): 11,008 s on 16 vCPUs (AMD EPYC).", "search for the lowest product with the learned potential PET-MAD and D3(BJ) (147 atoms): 94 s on 16 vCPUs (Intel Xeon).", "r²SCAN+rVV10 relaxation of a molecule in our DFT code, with the learned potential PET-MAD choosing the steps (2 atoms): 32 s on 8 vCPUs (Intel Xeon).", "r²SCAN+rVV10 single point of a molecule in our DFT code, with a search for lower electronic states (2 atoms): 21 s on 8 vCPUs (Intel Xeon).", "rev-vdW-DF2 single point of a molecule in our DFT code, with a search for lower electronic states (2 atoms): 113 s on 8 vCPUs (Intel Xeon).", "RPBE single point of a molecule in our DFT code, with a search for lower electronic states (2 atoms): 57 s on 8 vCPUs (Intel Xeon).", "HSE06-D3(BJ) single point of a molecule in our DFT code, with a search for lower electronic states (2 atoms): 109 s on 8 vCPUs (Intel Xeon).", "rev-vdW-DF2 single point in our DFT code, with a search for lower electronic states (147 atoms): 168 s on 16 vCPUs (AMD EPYC 9755).", "RPBE single point in our DFT code, with a search for lower electronic states (147 atoms): 130 s on 16 vCPUs (AMD EPYC 9755).", "HSE06-D3(BJ) single point in our DFT code, with a search for lower electronic states (147 atoms): 25 s on one H100.", "rev-vdW-DF2 single points on 2 structures in our DFT code, with a search for lower electronic states (147 atoms): 288 s on 16 vCPUs (AMD EPYC).", "RPBE single points on 2 structures in our DFT code, with a search for lower electronic states (147 atoms): 392 s on 16 vCPUs (Intel Xeon).", "HSE06-D3(BJ) single points on 2 structures in our DFT code, with a search for lower electronic states (147 atoms): 53 s on one H100.", "r²SCAN+rVV10 force constants by finite differences in our DFT code, 3 runs (145 to 147 atoms): 208 to 3,316 s each on 16 vCPUs (AMD EPYC, AMD EPYC 9755, Intel Xeon).", "r²SCAN+rVV10 force constants by finite differences in our DFT code (2 atoms): 240 s on 8 vCPUs (Intel Xeon)."]}